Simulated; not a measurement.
{"formula": "Mg2ZnGa", "space_group": "P2_1/m", "property": "relaxed structure and formation energy", "method": {"name": "r²SCAN", "program": "dft", "known_error": "On alloys and other crystals with few anions or none in our tests, it missed measured formation enthalpies by 0.05 eV per atom and volumes by 1.5% on average. Its competing phases and elements may have used one too. Put on one zero, their energies agreed within 0.13 meV per atom in nine of ten, but about one magnetic run in fifty ended in another state."}, "notes": ["A learned potential took the relaxation's first steps, and DFT finished it. No distortion of lower symmetry was looked for, except any that an order of spins or orbitals brings, so the crystal may be unstable against one.", "The hull is built from a list of measured and predicted phases of these elements, in the same method. Most of those were relaxed by a learned potential and then loosely by DFT, which in a few left the potential's cell as it was.", "The states at the Fermi level are averaged over about 0.1 eV.", "A label such as Mg1 counts that element's sites, in the structure's order.", "The formation energy is relative to hcp Mg, hcp Zn and α-Ga.", "Our list of phases has no other structure of this formula, so none was compared."], "structure": {"cell": {"a": 5.384, "b": 4.256, "c": 6.759, "beta": 107.99}, "sites": [["Mg", "2e", 0.1786, 0.25, 0.4238], ["Mg", "2e", 0.1866, 0.25, 0.9189], ["Zn", "2e", 0.6378, 0.25, 0.2867], ["Ga", "2e", 0.6451, 0.25, 0.7844]], "relaxed_in": "r²SCAN", "before_relaxation": {"source": "a calculated one from the Alexandria database", "space_group": "P2_1/m", "cell": {"a": 5.462, "b": 4.278, "c": 6.882, "beta": 108.5}, "sites": [["Mg", "2e", 0.1743, 0.25, 0.422], ["Mg", "2e", 0.1903, 0.25, 0.9179], ["Zn", "2e", 0.6396, 0.25, 0.2911], ["Ga", "2e", 0.6502, 0.25, 0.7819]]}}, "values": {"formation_energy_eV_per_atom": -0.134, "energy_above_hull_meV_per_atom": 28, "cohesive_energy_eV_per_atom": 2.07, "band_gap_eV": 0.0, "states_at_fermi_level_per_eV_per_atom": 0.27, "unenhanced_sommerfeld_coefficient_mJ_per_K2_per_mol_of_atoms": 0.63, "density_g_per_cm3": 4.14, "volume_Å3_per_atom": 18.41, "magnetic_order": "none", "dimensions_of_bonding": 3, "is_polar": false, "nearest_neighbours_Å": {"Zn–Ga": 2.57, "Mg–Ga": 2.77, "Mg–Zn": 2.77}, "neighbours": {"Mg1": "4 Zn (1 at 2.77, 2 at 2.85 and 1 at 2.90 Å), 3 Ga (2 at 2.87 and 1 at 2.91 Å) and 6 Mg at 3.24 to 3.43 Å", "Mg2": "4 Ga (1 at 2.77, 2 at 2.87 and 1 at 2.88 Å), 3 Zn (2 at 2.86 and 1 at 2.89 Å) and 6 Mg at 3.31 to 3.43 Å", "Zn": "2 Ga at 2.57 Å and 7 Mg at 2.77 to 2.90 Å", "Ga": "2 Zn at 2.57 Å and 7 Mg at 2.77 to 2.91 Å"}, "lowest_mixture_of_other_formulas": [{"formula": "Mg2Ga", "space_group": "P-62c", "share_of_atoms": 0.375, "formation_energy_eV_per_atom": -0.154, "structure_is_from": "the Materials Project"}, {"formula": "MgZn2", "space_group": "P6_3/mmc", "share_of_atoms": 0.375, "formation_energy_eV_per_atom": -0.165, "structure_is_from": "the Materials Project"}, {"formula": "MgGa", "space_group": "Cmcm", "share_of_atoms": 0.25, "formation_energy_eV_per_atom": -0.173, "structure_is_by_analogy": true}], "energy_above_that_mixture_meV_per_atom": 28}, "notes_on_the_results": {"notes": ["No moments survive from a start with parallel spins."]}, "run_times": {"relaxation_and_ground_state": ["The learned potential PET-MAD, first guess at the structure, which DFT may not use (8 atoms): 16 s on 4 vCPUs (AMD EPYC).", "r²SCAN single point, 3 runs (8 atoms): from 9 s (216 k-points, light settings) to 15 s (216 k-points, spin-polarised, light settings) on 4 vCPUs (AMD EPYC), summing to 38 s.", "r²SCAN single point (8 atoms, 560 k-points): 6 s on 16 vCPUs (AMD EPYC).", "r²SCAN relaxation, 2 runs (8 atoms): 12 s (560 k-points, 5 steps) and 14 s (270 k-points, 7 steps) on 16 vCPUs.", "r²SCAN single point with band energies (8 atoms, 288 k-points, bands at 421 k-points): 11 s on 16 vCPUs (AMD EPYC).", "Together these used 15 vCPU-minutes."]}}